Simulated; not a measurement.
{"formula": "AsS", "space_group": "Pbcn", "property": "point defect", "of": {"defect": "As vacancy", "site": ["As", "8d", 0.1215, 0.1419, 0.202]}, "method": {"name": "HSE06 supercell at one k-point, with the atoms held where r²SCAN+rVV10 left them after a search in PBEsol, and corrected for its size", "program": "VASP 6.6.1, with our DFT code for the band gap and the permittivities, and pydefect 0.10.1 for the correction"}, "notes": ["Charges from +3 to −3 were calculated, in a supercell of 128 atoms whose images lie 12.8 Å apart. There, at one mean-value k-point, away from Γ, VASP relaxed 24 defect structures with PBEsol, and then, with r²SCAN+rVV10, the best at each charge that the defect held. A relaxation stops, often at its first step in the second functional, once it is predicted to gain under 4 meV more in the first or 8 meV in the second, and that gain is counted. One that runs out of steps may have up to 50 meV left. The size correction (after Kumagai and Oba) uses a static permittivity of 8.9 to 16.7 by axis. Of three sites it is on the one that is lowest at a charge of +1, by 1.69 and 2.13 eV in PBEsol. Its other charges were started only there, and on another site its levels may differ. Of the four sites that As has, only three were calculated.", "Only the nearest neighbours are listed, so longer bonds may be left out."], "caution": "Some of these results are doubtful; see the notes after them.", "structure": {"cell": {"a": 7.481, "b": 10.343, "c": 18.463}, "sites": [["As", "8d", 0.1215, 0.1419, 0.202], ["As", "8d", 0.1283, 0.3723, 0.7936], ["As", "8d", 0.13, 0.0904, 0.9069], ["As", "8d", 0.1363, 0.393, 0.0338], ["S", "8d", 0.1124, 0.3903, 0.5431], ["S", "8d", 0.1161, 0.0672, 0.666], ["S", "8d", 0.1339, 0.1153, 0.4487], ["S", "8d", 0.1354, 0.4175, 0.3257]], "relaxed_in": "r²SCAN+rVV10", "starting_structure": "a calculated one from the Open Quantum Materials Database"}, "values": {"host_band_gap_eV": 1.21, "stable_charges": null, "transition_levels": [{"charges": "+1/-2", "above_valence_band_eV": null, "below_conduction_band_eV": null}]}, "ground_state": {"method": "r²SCAN+rVV10", "program": "our DFT code", "energy_above_hull_meV_per_atom": 24, "magnetic_order": "none"}, "notes_on_the_results": {"notes": ["VASP then ran HSE06 on four of the defect's structures and on the perfect cell, with the atoms held. Those are the states that were stable in r²SCAN or might become so, and the hybrid hasn't tested any other charge. The valence-band top is the perfect cell's highest level, moved by r²SCAN's step from its k-point to the true top, and the gap of 1.2 eV is HSE06's by our DFT code.", "The study in r²SCAN has these doubts. The closed shell at a charge of −1 came out unstable beside a stable open one, from whose structure it wasn't started. So a lower form or spin of it may have been missed, and its energy and levels aren't settled. That charge may be the lowest in mid-gap, so the energy there isn't settled. A separate search, for the crystal's doping limits, found this defect lower, with a formation energy at the valence-band top of 3.84 eV at a charge of −3, though perhaps on another site. So a stable charge or a level may be missing or wrong here. The hybrid ran only on its structures, so a level beside a charge of −1 isn't settled here either.", "As the Fermi level rises through the gap, the defect's charge seems to go from +1 to −2. (+1/−2) isn't settled, and came out 1.12 eV above the valence-band top and 0.09 eV below the conduction-band bottom. It takes more than one electron at once (negative U), and there the charge 0 lies 0.06 eV higher by a hydrogen-like estimate and −1 lies 0.23 eV higher.", "Counting from the valence-band top, the study from r²SCAN+rVV10's energies, in the same gap, has (+1/−2) at 0.97 eV. Not all of that study's levels are settled.", "At a charge of +1, its nearest S (at first 2.26 Å away) moves about 0.6 Å inwards, and its 2 nearest As (at first 2.53 Å away) move by up to 0.9 Å outwards and 0.6 Å inwards, and 6 atoms have between them formed 3 As–S bonds of 2.27 to 2.58 Å. At a charge of −2, with one unpaired electron and 66% of the atoms' spin on one As, one As atom nearby moves 1.1 Å towards the site, and then has 2 S at 2.30 Å and 1 As at 2.64 Å, and 4 atoms have between them formed 1 As–S bond of 2.45 Å and 1 As–As bond of 2.64 Å.", "That near the conduction-band bottom, and at so high a charge, (+1/−2) may not lie in the gap at all, given the error of the correction for the cell's size.", "The remaining notes are on the crystal's structure and ground state.", "The crystal lies 24 meV per atom above another structure of this formula, a measured one (COD 4102905) in space group P2_1/c, made of separate As₄S₄ molecules.", "At its size, the gap in r²SCAN+rVV10 is typically 20 to 40% too narrow, by our tests, and can be under half the real one."], "on_the_method": {"known_error": "This sort of defect wasn't checked systematically, but donors' levels deeper than 0.1 eV were 0.3 eV from measured ones on average, and anion vacancies' 0.5 eV."}}, "run_times": {"this_property": ["Our DFT code, r²SCAN single point, 2 runs (64 atoms): 16 s (8 k-points) and 33 s (30 k-points) on 16 vCPUs (AMD EPYC).", "Our DFT code, r²SCAN single point with band energies, 5 runs (64 atoms): from 25 s (24 k-points, bands at 4 k-points) to 57 s (24 k-points, bands at 36 k-points) on 16 vCPUs (AMD EPYC), summing to 2.8 min.", "Our DFT code, HSE06 single point with band energies (64 atoms, 4 k-points, bands at 1 k-point): 9.2 min on 32 vCPUs (AMD EPYC).", "Our DFT code, r²SCAN DFPT Γ-point phonons, permittivity and Born charges with their ground state (64 atoms, 30 k-points, further k-points of its own for the field's response): 17 min on 16 vCPUs (AMD EPYC).", "pydefect, finite-size charge corrections, 29 runs: 2 to 3 s each on 4 vCPUs (AMD EPYC), summing to 67 s.", "Its runs, timed or not, include those on the perfect crystal, and the semilocal search for the defect's structures."]}}